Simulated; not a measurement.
{"material": "amorphous SiO₂/largely crystalline HfO₂ with an oxide layer of 75% Dy and 25% Zr", "family": "dipole layers between amorphous silica and largely crystalline hafnia", "design": {"dopant": "Dy", "codopant": "Zr", "share": 25}, "added_cations_1e14_per_cm2": {"Dy": 5.44, "Zr": 1.81}, "method": "Learned potentials made this structure. NEP89 quenched the two films, and PET-MAD relaxed them, and then, with every mass set to 25 u, melted the middle of the stack at 5000 K, held it at 3200 K for 4.5 ps, cooled it to 1400 K in 9 ps and then to 100 K, and relaxed it. r²SCAN in our DFT code at 500 eV (PAW, Γ point, dipole correction) then relaxed it for up to 12 steps, towards 0.12 eV/Å. Atoms tagged 0 stayed where the potentials put them, and those tagged 2 moved as one body. The undoped stacks' and crystalline oxides' values were calculated beforehand in our DFT code, with the same PAW files. A threshold shift is the vacuum step of a blank, which is the same stack with a layer of HfO₂, less this stack's. The learned potential is poor for open 4f shells, so it melted Y in place of Dy, and only the DFT relaxation tells the two apart. There Dy is trivalent, with its 4f electrons held in the core, so their levels are left out of the gap.", "check_against_measurements": "This method missed its check: for six elements, differences between mean shifts were 0.32 V off, where 0.25 was allowed and predicting no change gives 0.44. That supports a large change's direction, and not its size. The other quantities are unchecked. Measured with Dy alone, in other stacks: about −0.25 V from a 1 nm cap, of which an unknown share reached the interface (Van Elshocht et al., Journal of Vacuum Science and Technology B 27, 209, 2009). No measured shift was compared for Zr.", "limits": "There is no silicon channel, gate metal or fixed charge, and the layer was put at the interface by hand. The potentials have no explicit long-range electrostatics. PET-MAD's energies favour large dipoles more than r²SCAN's do, so it probably exaggerates differences between layers. The slab's free faces can set its gap. The melt's height is fixed by an assumed volume for each oxide, which the added thickness mostly repeats.", "note": "This is one small glass. Its step scatters from glass to glass by 0.6 to 1.2 V, depending on the layer, so only the mean of many is a prediction. A state's shares are as our DFT code divides it among the atoms, and another division would give other shares.", "caution": "Some of these results are doubtful; see the notes after them.", "zero_of_the_shifts": "The blank only adds HfO₂ to HfO₂, which should shift nothing, yet its vacuum step lies 0.26 ± 0.05 V from that of the stack with no layer, for an unknown cause. So the zero of these shifts is unsure by about that much, and those from the blank were mostly more negative than the measured ones.", "threshold_shift_of_all_cells_V": {"mean": -0.361, "standard_error": 0.074, "cells": 127, "mean_from_the_stack_with_no_layer": -0.1}, "r2SCAN": {"vacuum_step_hafnia_less_silica_eV": 1.389, "slab_gap_eV": 2.5, "highest_filled_state_shares": {"O": 0.95, "Si": 0.0, "Hf": 0.03, "Dy": 0.02, "Zr": 0.0}, "lowest_empty_state_shares": {"O": 0.61, "Si": 0.39, "Hf": 0.0, "Dy": 0.0, "Zr": 0.0}, "threshold_shift_V": -2.997, "largest_force_left_eV_per_angstrom": 0.135, "dopants": {"Dy": {"effective_coordination_number": 5.83, "oxygen_bond_angstrom": 2.284, "share_of_its_oxygens_on_Si": 0.35, "share_of_its_oxygens_on_Hf": 0.58}, "Zr": {"effective_coordination_number": 5.55, "oxygen_bond_angstrom": 2.088, "share_of_its_oxygens_on_Si": 0.4, "share_of_its_oxygens_on_Hf": 0.5}}, "Si_O_Si_bridges": 43, "oxygens_on_one_Si": 9, "O_O_bonds": 0}, "structure_from_the_learned_potentials": {"cell_angstrom": [10.5, 10.5, 29.0], "elements": "O O O Si O Si O Si O O O Si Si O Si O Si O O Si O O O Si Si O O O Si Si O Si O Si O Si O Si O Si O O Si O Si O O O O Si O O O O O O O O O O Si O Si O Si O O O O O Si O Hf Hf O Hf O O O O O O Hf O Hf Hf O Hf O Hf O O O O O Hf Hf Hf O O Hf O Hf O O O O Hf Hf O O O Hf O O O Hf O O Hf O O O Hf O O O O O O Hf O Hf O O O Hf O O Hf O O Hf O Dy Dy Dy O O Dy O O O O O Dy O O O O O O Dy Zr Zr", "tags": "111010011010001111101001000000111001010101100100101101010011110010001110222112122122121111221112111212121121212122121122212221212111212212121221111111111111111111111", "positions_angstrom": [[2.496, 6.149, 10.144], [5.272, 1.686, 14.134], [4.573, 10.371, 9.84], [3.048, 6.274, 8.655], [3.659, 2.595, 12.463], [3.704, 4.766, 6.19], [3.866, 1.414, 7.7], [4.817, 1.514, 12.622], [10.338, 8.663, 12.615], [5.513, 8.206, 5.575], [9.213, 5.044, 13.092], [8.765, 9.824, 6.508], [5.03, 0.634, 8.517], [2.208, 0.648, 5.751], [3.611, 9.686, 11.035], [7.481, 10.136, 11.627], [5.576, 8.014, 8.758], [8.346, 7.69, 11.215], [8.306, 1.606, 10.105], [8.962, 6.721, 6.699], [3.701, 5.184, 12.028], [8.94, 5.704, 7.978], [10.147, 10.12, 5.663], [2.955, 6.629, 11.655], [7.987, 1.631, 8.494], [7.657, 6.452, 5.728], [0.04, 3.918, 9.136], [5.44, 9.821, 7.625], [5.764, 9.775, 6.018], [8.961, 4.293, 8.775], [4.073, 0.041, 12.332], [7.093, 8.603, 11.534], [0.53, 1.261, 9.69], [3.611, 1.467, 6.1], [2.461, 5.691, 5.587], [6.595, 7.584, 14.4], [8.666, 0.412, 7.697], [7.606, 1.266, 11.587], [1.766, 6.825, 7.833], [0.865, 10.131, 9.427], [6.324, 6.992, 7.772], [8.38, 4.648, 10.278], [2.729, 3.832, 12.092], [6.371, 1.542, 8.567], [6.106, 6.777, 6.167], [8.365, 1.752, 12.902], [8.414, 3.063, 7.845], [5.112, 5.533, 5.764], [2.184, 9.926, 10.345], [1.471, 6.856, 6.224], [6.25, 8.396, 10.106], [10.358, 8.958, 9.972], [4.819, 0.511, 5.423], [1.93, 6.814, 12.852], [8.879, 8.308, 7.104], [1.582, 4.039, 13.217], [3.632, 4.993, 7.81], [3.628, 3.132, 5.777], [3.73, 8.097, 11.422], [10.214, 3.367, 11.507], [9.968, 7.923, 11.255], [6.294, 8.14, 12.867], [1.202, 9.896, 6.17], [1.726, 8.403, 5.69], [9.504, 4.946, 11.512], [1.096, 9.805, 7.774], [4.09, 7.516, 8.853], [7.354, 10.024, 5.691], [6.036, 1.756, 11.568], [2.117, 3.296, 10.641], [0.62, 2.849, 10.218], [10.402, 6.494, 5.957], [4.192, 9.354, 23.143], [9.448, 9.349, 23.155], [5.338, 0.6, 23.577], [3.041, 9.342, 19.458], [9.913, 2.37, 17.619], [0.412, 2.348, 21.758], [2.264, 0.563, 15.932], [5.664, 5.852, 21.758], [5.334, 4.103, 23.572], [1.739, 4.085, 19.842], [4.188, 5.85, 23.142], [8.194, 2.349, 21.572], [5.714, 0.527, 18.311], [1.529, 0.6, 22.04], [7.094, 4.098, 19.868], [0.515, 7.588, 17.861], [0.408, 4.395, 15.683], [8.467, 5.824, 19.363], [0.415, 9.35, 21.76], [8.189, 5.852, 21.571], [1.818, 0.607, 19.837], [7.109, 2.24, 17.88], [4.273, 4.215, 19.657], [1.524, 7.599, 22.036], [5.767, 4.063, 18.307], [3.017, 2.33, 19.455], [7.067, 7.531, 19.962], [2.898, 0.605, 23.516], [0.474, 0.663, 17.057], [0.091, 7.595, 23.57], [3.064, 5.864, 19.425], [5.334, 7.601, 23.574], [9.661, 5.859, 17.609], [7.134, 0.629, 19.943], [8.152, 0.601, 23.534], [5.811, 7.607, 18.396], [4.189, 2.35, 23.145], [4.548, 2.358, 18.088], [2.937, 5.847, 21.554], [10.09, 9.272, 17.022], [1.525, 4.098, 22.038], [2.943, 9.361, 21.555], [5.224, 0.615, 16.355], [5.669, 9.353, 21.763], [8.592, 2.249, 19.294], [4.565, 5.936, 17.731], [2.894, 4.102, 23.511], [9.446, 2.346, 23.155], [0.409, 5.848, 21.755], [9.571, 7.689, 19.344], [8.149, 7.601, 23.528], [6.78, 4.101, 22.054], [0.091, 4.097, 23.573], [7.051, 9.309, 18.06], [2.942, 2.348, 21.554], [9.585, 4.09, 19.426], [2.895, 7.602, 23.506], [9.61, 0.459, 19.144], [8.455, 9.405, 19.477], [10.34, 6.306, 11.04], [9.443, 5.847, 23.154], [7.03, 5.887, 17.911], [8.148, 4.1, 23.528], [8.198, 9.358, 21.572], [0.506, 4.125, 17.85], [0.095, 0.598, 23.575], [1.714, 7.608, 19.856], [6.784, 0.602, 22.058], [4.3, 7.525, 19.745], [5.668, 2.351, 21.764], [6.779, 7.602, 22.055], [1.756, 5.873, 17.851], [9.931, 9.051, 14.696], [3.636, 9.299, 16.008], [8.839, 5.664, 15.408], [8.403, 3.57, 15.233], [3.245, 4.484, 15.242], [6.92, 2.157, 15.511], [3.133, 7.078, 15.378], [0.282, 7.115, 15.46], [1.985, 2.613, 17.65], [8.121, 7.892, 14.806], [4.548, 9.216, 17.976], [10.006, 2.917, 13.941], [5.582, 3.839, 16.229], [2.025, 9.04, 17.696], [4.289, 0.527, 19.716], [6.443, 5.958, 14.518], [10.101, 0.827, 15.265], [5.531, 8.025, 15.56], [3.637, 2.338, 15.991], [1.689, 5.774, 14.642], [4.705, 5.759, 15.679]]}, "structure_after_r2SCAN": {"cell_angstrom": [10.5, 10.5, 29.0], "elements": "O O O Si O Si O Si O O O Si Si O Si O Si O O Si O O O Si Si O O O Si Si O Si O Si O Si O Si O Si O O Si O Si O O O O Si O O O O O O O O O O Si O Si O Si O O O O O Si O Hf Hf O Hf O O O O O O Hf O Hf Hf O Hf O Hf O O O O O Hf Hf Hf O O Hf O Hf O O O O Hf Hf O O O Hf O O O Hf O O Hf O O O Hf O O O O O O Hf O Hf O O O Hf O O Hf O O Hf O Dy Dy Dy O O Dy O O O O O Dy O O O O O O Dy Zr Zr", "tags": "111010011010001111101001000000111001010101100100101101010011110010001110222112122122121111221112111212121121212122121122212221212111212212121221111111111111111111111", "positions_angstrom": [[2.491, 6.129, 10.113], [5.353, 1.839, 13.713], [4.527, 10.287, 9.774], [3.048, 6.274, 8.655], [4.005, 2.481, 11.603], [3.704, 4.766, 6.19], [3.866, 1.414, 7.7], [4.954, 1.399, 12.266], [10.556, 8.516, 12.41], [5.513, 8.206, 5.575], [9.528, 4.972, 13.013], [8.765, 9.824, 6.508], [5.03, 0.634, 8.517], [2.208, 0.648, 5.751], [3.617, 9.58, 11.001], [7.972, 9.97, 11.401], [5.582, 8.012, 8.772], [8.451, 7.48, 11.102], [8.46, 1.606, 10.039], [8.962, 6.721, 6.699], [3.9, 5.102, 11.799], [8.94, 5.704, 7.978], [10.147, 10.12, 5.663], [3.053, 6.519, 11.596], [7.987, 1.631, 8.494], [7.657, 6.452, 5.728], [0.04, 3.918, 9.136], [5.44, 9.821, 7.625], [5.764, 9.775, 6.018], [8.961, 4.293, 8.775], [4.113, -0.048, 12.271], [7.313, 8.527, 11.424], [0.617, 1.199, 9.648], [3.611, 1.467, 6.1], [2.461, 5.691, 5.587], [7.059, 7.396, 14.166], [8.666, 0.412, 7.697], [7.84, 1.084, 11.48], [1.766, 6.825, 7.833], [0.88, 10.06, 9.414], [6.324, 6.992, 7.772], [8.424, 4.567, 10.298], [2.977, 3.702, 11.738], [6.371, 1.542, 8.567], [6.106, 6.777, 6.167], [8.448, 1.62, 12.848], [8.414, 3.063, 7.845], [5.112, 5.533, 5.764], [2.171, 9.794, 10.356], [1.471, 6.856, 6.224], [6.32, 8.404, 10.08], [10.368, 8.854, 9.836], [4.819, 0.511, 5.423], [1.959, 6.555, 12.718], [8.879, 8.308, 7.104], [1.966, 3.694, 12.98], [3.632, 4.993, 7.81], [3.628, 3.132, 5.777], [3.798, 8.009, 11.42], [10.343, 3.237, 11.444], [10.076, 7.762, 11.102], [6.546, 8.236, 12.82], [1.202, 9.896, 6.17], [1.726, 8.403, 5.69], [9.659, 4.839, 11.441], [1.096, 9.805, 7.774], [4.09, 7.516, 8.853], [7.354, 10.024, 5.691], [6.248, 1.329, 11.31], [2.185, 3.35, 10.325], [0.691, 2.799, 10.111], [10.402, 6.494, 5.957], [4.659, 9.045, 22.519], [9.916, 9.04, 22.531], [5.806, 0.292, 22.953], [3.581, 9.022, 18.847], [10.342, 2.183, 17.166], [0.879, 2.04, 21.134], [2.711, 0.221, 15.542], [6.131, 5.544, 21.134], [5.802, 3.795, 22.948], [2.223, 3.794, 19.25], [4.655, 5.542, 22.518], [8.662, 2.041, 20.948], [6.225, 0.246, 17.712], [1.997, 0.292, 21.416], [7.543, 3.82, 19.252], [1.037, 7.285, 17.439], [0.768, 4.154, 15.332], [8.921, 5.578, 18.838], [0.882, 9.042, 21.136], [8.657, 5.544, 20.947], [2.277, 0.265, 19.056], [7.543, 1.967, 17.288], [4.75, 3.871, 19.059], [1.992, 7.291, 21.412], [6.243, 3.754, 17.699], [3.533, 2.001, 18.868], [7.53, 7.216, 19.306], [3.366, 0.297, 22.892], [0.975, 0.523, 16.842], [0.559, 7.287, 22.946], [3.617, 5.569, 18.818], [5.801, 7.293, 22.95], [10.232, 5.562, 17.251], [7.607, 0.329, 19.317], [8.62, 0.293, 22.91], [6.338, 7.351, 17.695], [4.656, 2.042, 22.521], [5.01, 2.045, 17.466], [3.404, 5.539, 20.93], [10.538, 9.088, 16.916], [1.993, 3.79, 21.414], [3.41, 9.053, 20.931], [5.757, 0.303, 15.705], [6.137, 9.045, 21.139], [8.994, 2.032, 18.776], [5.111, 5.591, 17.195], [3.362, 3.794, 22.887], [9.914, 2.038, 22.531], [0.877, 5.539, 21.131], [10.054, 7.385, 18.913], [8.616, 7.293, 22.904], [7.247, 3.793, 21.43], [0.558, 3.789, 22.949], [7.604, 9.056, 17.422], [3.409, 2.04, 20.93], [10.043, 3.823, 19.038], [3.362, 7.294, 22.882], [10.114, 0.324, 18.741], [9.042, 9.153, 18.804], [10.456, 6.169, 10.843], [9.911, 5.538, 22.53], [7.625, 5.602, 17.187], [8.616, 3.792, 22.904], [8.666, 9.05, 20.948], [0.972, 3.86, 17.518], [0.563, 0.29, 22.951], [2.222, 7.277, 19.269], [7.251, 0.294, 21.434], [4.806, 7.238, 19.08], [6.136, 2.043, 21.14], [7.246, 7.294, 21.431], [2.316, 5.542, 17.227], [10.404, 8.865, 14.533], [4.1, 9.003, 15.478], [9.173, 5.416, 15.221], [8.799, 3.338, 15.03], [3.626, 4.198, 14.918], [7.268, 1.895, 14.918], [3.694, 6.812, 14.783], [0.774, 6.971, 15.296], [2.378, 2.27, 17.145], [8.576, 7.704, 14.556], [5.083, 9.003, 17.42], [10.406, 2.667, 13.842], [6.044, 3.584, 15.645], [2.635, 8.544, 17.087], [4.784, 0.262, 19.145], [6.874, 5.795, 13.969], [10.571, 0.601, 14.974], [6.078, 7.632, 15.45], [4.007, 2.036, 15.508], [2.082, 5.497, 14.48], [5.179, 5.435, 15.147]]}, "notes_on_the_results": {"known_limit": "Where our DFT code holds a lanthanide's 4f shell in the core, it uses pslibrary's PAW files with an added f projector. That projector was set by agreement with VASP, so a repeat in VASP isn't wholly independent. "}, "run_times": ["melt and quench of 2 cells with the learned potential PET-MAD, 64 runs (165 atoms): 3,005 to 5,240 s each on 4 vCPUs (AMD EPYC).", "r²SCAN relaxation in our DFT code, 128 runs (165 atoms): 149 to 958 s each on 16 vCPUs (AMD EPYC, Intel Xeon).", "HSE06 single point in our DFT code, 4 runs (165 atoms): 611 to 1,019 s each on 16 vCPUs (AMD EPYC, Intel Xeon)."]}